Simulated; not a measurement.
{"material": "Rh(001) on La-ended La₂SiO₅(010) (X1 oxyorthosilicate structure)", "family": "metal films on oxides and halides", "design": {"metal": "Rh(001)", "substrate": "La2SiO5(010):La"}, "interface": "Rh(001) on La-ended La₂SiO₅(010) (X1 oxyorthosilicate structure)", "metal_structure": "fcc", "model": "A clean film on a clean face, at 0 K. It is strained to a common cell with at least six of its atoms to a layer, and never to a smaller one or a multiple of that, even where the two lattices match, so it usually meets the face at many different sites. The work of adhesion is the work to part them, or twice the metal's surface energy if that is less. The contact angle follows from it by the Young–Dupré equation.", "method": "r²SCAN+rVV10 with PAW at 450 eV, in the DFT code. The learned potential PET-MAD searched for the face's reconstruction and the film's placing, and DFT relaxed the lowest that it found, with the ceramic's lower half held and the film's outer layers rigid. There is no dipole correction. Each material's crystal and surface energy, and an insulator's band edges, were calculated once beforehand, and aren't among this design's timed runs.", "check_against_measurements": {"summary": "The work of adhesion was compared with published wetting, mostly read at second hand (Harding 1970, Ogino 1973, Li 1992, Gladkikh 2015, and others). Nearly all is of liquid drops, whose works were divided by 0.78, the median ratio of the liquids' measured tensions to the calculated surface energies. On 46 pairs, changes were 0.73 J/m² off, against 0.84 for predicting none, but changes of substrate alone were no better than predicting none, and Fe, Co and Ni on silica came out about 1 J/m² too low. So the least change is supported only for a change of metal. A single contact angle, fitted to all pairs, does better, at 0.60. Pairs that reacted in the laboratory were left out, though some are allowed here, such as Ti on MgO. The angle was not scored, and the height and the barrier are unchecked. Three pairs that were found later, on Y₂O₃ and BaTiO₃, were missed by 0.4 to 0.6 J/m², and leave those figures nearly as they are. Only 16 of the listed crystals were compared, so the rest are unchecked, as are films of Sb, Bi and compounds.", "properties": {"work of adhesion": {"bar": "missed, with an error in a change of 0.73 J/m² where at most 0.45 was allowed, and 73% of signs right where 80% were needed", "least_change_taken_as_resolved": "0.8 J/m²"}}, "failed": {"a work of adhesion's change between two substrates": "an error in a change of 0.68 J/m², against a bar of 0.45 and 0.60 for predicting no change"}}, "warnings": ["This face's ending names its highest atoms, or an ionic crystal's highest cation, which needn't make up its whole outer plane."], "work_of_adhesion_J_per_m2": 1.28, "work_to_part_J_per_m2": 1.28, "work_to_part_before_sides_relax_J_per_m2": 1.75, "work_to_part_by_PET_MAD_J_per_m2": 0.84, "given_back_as_sides_relax_J_per_m2": {"film": 0.13, "ceramic": 0.33}, "contact_angle_degrees": 126, "metal_surface_energy_J_per_m2": 3.08, "ceramic_surface_energy_mean_of_both_faces_J_per_m2": 1.41, "first_layer_above_highest_ceramic_atom_angstrom": 1.99, "first_layer_to_nearest_ceramic_atom": {"Rh–La": {"least_angstrom": 2.6, "mean_angstrom": 3.34, "film_atoms": 17, "film_atoms_near_the_least": 3, "near_means_within_angstrom": 0.35}, "Rh–O": {"least_angstrom": 2.02, "mean_angstrom": 2.92, "film_atoms": 17, "film_atoms_near_the_least": 6, "near_means_within_angstrom": 0.35}, "Rh–Si": {"least_angstrom": 4.65, "mean_angstrom": 5.45, "film_atoms": 17, "film_atoms_near_the_least": 4, "near_means_within_angstrom": 0.35}}, "in_the_top_angstrom_of_a_cell_of_the_bare_face": "2 La and 4 O", "area_angstrom2": 123.8, "film_principal_strains": [0.0352, -0.0193], "angle_as_laid_between_film_shortest_in_plane_bond_and_face_shortest_repeat_degrees": 10.8, "k_mesh": [3, 2, 1], "electron_barrier_with_HSE06_edges_eV": 2.91, "ceramic_HSE06_gap_on_its_mesh_eV": 6.28, "barrier_range_over_the_middle_atoms_eV": 0.74, "barrier_definition": "The bulk's HSE06 conduction edge, lined up on the electrostatic potential at the slab's middle atoms, less the slab's r²SCAN+rVV10 Fermi level. The range is the span of those atoms' line-ups. That span is between single sites of a thin, relaxed slab, and isn't the mean's error. In 173 test designs the innermost atoms alone moved the mean by at most about 0.25 eV.", "bulk_HSE06_and_r2SCAN_edges_seconds_on_16_CPUs": 377, "crystals": ["La₂SiO₅ is indexed in P21/c, with a = 9.288 Å, b = 7.463 Å, c = 7.031 Å, β = 108.5°, as DFT relaxed it. It started from the Materials Project's entry mp-5152, which PET-MAD relaxed first."], "structure_relaxed_by_PET_MAD": {"cell_angstrom": [[-4.079, 8.806, 0.0], [-9.984, -8.806, 0.0], [0.0, 0.0, 33.255]], "elements": ["La", "La", "O", "O", "O", "O", "La", "La", "O", "O", "O", "O", "La", "La", "O", "O", "O", "O", "La", "La", "Si", "Si", "O", "O", "O", "O", "O", "O", "O", "O", "Si", "Si", "La", "La", "O", "O", "O", "O", "La", "La", "O", "O", "O", "O", "La", "La", "O", "O", "O", "O", "La", "La", "Si", "Si", "O", "O", "O", "O", "O", "O", "O", "O", "Si", "Si", "La", "La", "O", "O", "O", "O", "La", "La", "O", "O", "O", "O", "La", "La", "O", "O", "O", "O", "La", "La", "Si", "Si", "O", "O", "O", "O", "O", "O", "O", "O", "Si", "Si", "La", "La", "O", "O", "O", "O", "La", "La", "O", "O", "O", "O", "La", "La", "O", "O", "O", "O", "La", "La", "Si", "Si", "O", "O", "O", "O", "O", "O", "O", "O", "Si", "Si", "Rh", "Rh", "Rh", "Rh", "Rh", "Rh", "Rh", "Rh", "Rh", "Rh", "Rh", "Rh", "Rh", "Rh", "Rh", "Rh", "Rh", "Rh", "Rh", "Rh", "Rh", "Rh", "Rh", "Rh", "Rh", "Rh", "Rh", "Rh", "Rh", "Rh", "Rh", "Rh", "Rh", "Rh", "Rh", "Rh", "Rh", "Rh", "Rh", "Rh", "Rh", "Rh", "Rh", "Rh", "Rh", "Rh", "Rh", "Rh", "Rh", "Rh", "Rh", "Rh", "Rh", "Rh", "Rh", "Rh", "Rh", "Rh", "Rh", "Rh", "Rh", "Rh", "Rh", "Rh", "Rh", "Rh", "Rh", "Rh"], "positions_angstrom": [[-6.702, -4.624, 19.82], [-3.707, 4.644, 19.79], [-4.757, -3.248, 19.902], [-11.177, -3.176, 20.031], [-6.011, 4.05, 20.134], [-8.832, -5.588, 19.992], [-4.714, -0.862, 19.648], [-11.562, -0.893, 19.656], [-9.957, 0.611, 18.662], [-2.911, 0.618, 18.796], [-3.806, 7.047, 19.999], [-7.072, -0.801, 19.941], [-5.134, 7.702, 18.14], [-8.116, -1.132, 17.966], [-9.441, 3.224, 18.022], [-2.455, 3.264, 18.127], [-7.841, -3.51, 18.046], [-4.932, 5.405, 17.878], [-7.247, 4.47, 18.323], [-10.087, -4.515, 18.436], [-9.632, 1.686, 17.521], [-2.6, 1.703, 17.648], [-3.296, -1.934, 17.66], [-10.332, -2.025, 17.58], [-5.7, -1.01, 17.3], [-12.72, -0.987, 17.335], [-8.309, 1.157, 16.724], [-1.235, 1.182, 16.893], [-10.824, 1.803, 16.389], [-3.764, 1.766, 16.472], [-4.456, -1.768, 16.501], [-11.522, -1.782, 16.48], [-6.97, -4.552, 16.09], [-4.017, 4.225, 16.086], [-6.283, 3.362, 16.138], [-9.216, -5.421, 16.131], [-4.786, -3.299, 16.049], [-11.924, -3.271, 15.956], [-8.989, -7.837, 15.768], [-6.028, 0.974, 15.757], [-4.779, 7.988, 15.103], [-7.703, -0.854, 15.106], [-4.106, -0.84, 15.229], [-11.163, -0.819, 15.23], [-9.56, 0.969, 14.344], [-2.518, 0.957, 14.39], [-8.137, -3.367, 14.251], [-5.185, 5.445, 14.255], [-9.723, 3.378, 14.225], [-2.695, 3.342, 14.218], [-7.507, 4.316, 14.313], [-10.472, -4.488, 14.325], [-4.992, 7.017, 13.837], [-7.941, -1.797, 13.829], [-7.351, 1.807, 13.778], [-10.302, -6.999, 13.785], [-11.919, 1.168, 13.522], [-4.891, 1.165, 13.53], [-2.17, -1.226, 12.955], [-9.198, -1.225, 12.956], [-6.712, -1.832, 12.743], [-3.76, 6.98, 12.752], [-9.089, -7.032, 12.667], [-6.136, 1.774, 12.667], [-6.604, -4.287, 12.341], [-3.652, 4.519, 12.341], [-4.338, -3.4, 12.32], [-11.37, -3.4, 12.32], [-5.952, 3.354, 12.268], [-8.905, -5.452, 12.268], [-4.502, -0.974, 12.122], [-11.533, -0.974, 12.122], [-10.022, 0.889, 11.376], [-2.99, 0.889, 11.376], [-9.37, -7.949, 11.379], [-6.418, 0.857, 11.379], [-5.06, 7.651, 10.564], [-8.013, -1.155, 10.564], [-9.311, 3.325, 10.448], [-2.279, 3.325, 10.448], [-7.836, -3.524, 10.501], [-4.884, 5.282, 10.501], [-7.174, 4.609, 10.467], [-10.127, -4.197, 10.467], [-9.661, 1.766, 10.079], [-2.63, 1.766, 10.079], [-3.204, -1.723, 9.864], [-10.235, -1.723, 9.864], [-5.644, -1.216, 10.015], [-12.676, -1.216, 10.015], [-8.483, 0.983, 9.232], [-1.452, 0.983, 9.232], [-10.855, 1.915, 8.947], [-3.824, 1.915, 8.947], [-4.551, -1.702, 8.93], [-11.583, -1.702, 8.93], [-6.79, -4.425, 8.369], [-3.837, 4.381, 8.369], [-6.275, 3.578, 8.479], [-9.228, -5.228, 8.479], [-4.596, -3.222, 8.367], [-11.627, -3.222, 8.367], [-9.043, -7.524, 8.968], [-6.09, 1.282, 8.968], [-4.46, 6.842, 8.183], [-7.412, -1.964, 8.183], [-4.664, -0.582, 7.728], [-11.696, -0.582, 7.728], [-9.475, 0.858, 6.802], [-2.443, 0.858, 6.802], [-7.882, -3.72, 6.354], [-4.929, 5.086, 6.354], [-9.086, 3.192, 6.811], [-2.054, 3.192, 6.811], [-7.34, 4.484, 6.644], [-10.292, -4.322, 6.644], [-4.742, 6.706, 6.583], [-7.695, -2.1, 6.583], [-6.774, 0.803, 6.786], [-9.726, -8.003, 6.786], [-11.446, 0.568, 5.5], [-4.415, 0.568, 5.5], [-2.007, -1.347, 6.141], [-9.038, -1.347, 6.141], [-6.294, -1.573, 5.8], [-13.325, -1.573, 5.8], [-12.601, -0.184, 6.276], [-5.57, -0.184, 6.276], [-7.005, 1.935, 22.136], [-9.075, 5.089, 21.977], [-9.718, 2.441, 22.167], [-10.177, -0.096, 22.194], [-11.512, 8.147, 21.938], [-11.997, 5.587, 22.186], [-12.562, 2.975, 21.99], [-12.865, 0.422, 22.206], [-13.468, -2.099, 22.059], [-14.735, 6.065, 22.008], [-15.211, 3.468, 22.177], [-15.602, 0.9, 22.163], [-16.125, -1.643, 22.162], [-6.423, 4.513, 22.044], [-17.852, 3.987, 22.335], [-18.318, 1.439, 22.212], [-8.781, 7.668, 22.327], [-5.46, 2.981, 24.014], [-7.616, 6.064, 23.996], [-8.134, 3.525, 23.933], [-8.528, 0.898, 23.963], [-9.98, 9.214, 23.984], [-10.43, 6.61, 23.986], [-10.826, 4.035, 23.898], [-11.332, 1.47, 23.982], [-11.766, -1.159, 23.96], [-13.152, 7.133, 23.931], [-13.576, 4.544, 23.963], [-14.038, 1.971, 23.994], [-14.489, -0.625, 23.996], [-14.95, -3.208, 23.994], [-16.277, 5.096, 23.989], [-16.706, 2.455, 24.035], [-17.18, -0.109, 24.025], [-6.997, 1.957, 25.86], [-9.264, 5.065, 25.86], [-9.718, 2.475, 25.86], [-10.173, -0.115, 25.86], [-11.53, 8.173, 25.86], [-11.985, 5.583, 25.86], [-12.44, 2.993, 25.86], [-12.895, 0.403, 25.86], [-13.35, -2.187, 25.86], [-14.707, 6.101, 25.86], [-15.162, 3.511, 25.86], [-15.616, 0.921, 25.86], [-16.071, -1.669, 25.86], [-6.542, 4.547, 25.86], [-17.883, 4.029, 25.86], [-18.338, 1.439, 25.86], [-8.809, 7.655, 25.86], [-5.409, 2.993, 27.755], [-7.675, 6.101, 27.755], [-8.13, 3.511, 27.755], [-8.585, 0.921, 27.755], [-9.942, 9.209, 27.755], [-10.397, 6.619, 27.755], [-10.852, 4.029, 27.755], [-11.307, 1.439, 27.755], [-11.761, -1.151, 27.755], [-13.119, 7.137, 27.755], [-13.573, 4.547, 27.755], [-14.028, 1.957, 27.755], [-14.483, -0.633, 27.755], [-14.938, -3.223, 27.755], [-16.295, 5.065, 27.755], [-16.75, 2.475, 27.755], [-17.205, -0.115, 27.755]]}, "structure_relaxed_by_DFT": {"cell_angstrom": [[-4.079, 8.806, 0.0], [-9.984, -8.806, 0.0], [0.0, 0.0, 33.255]], "elements": ["La", "La", "O", "O", "O", "O", "La", "La", "O", "O", "O", "O", "La", "La", "O", "O", "O", "O", "La", "La", "Si", "Si", "O", "O", "O", "O", "O", "O", "O", "O", "Si", "Si", "La", "La", "O", "O", "O", "O", "La", "La", "O", "O", "O", "O", "La", "La", "O", "O", "O", "O", "La", "La", "Si", "Si", "O", "O", "O", "O", "O", "O", "O", "O", "Si", "Si", "La", "La", "O", "O", "O", "O", "La", "La", "O", "O", "O", "O", "La", "La", "O", "O", "O", "O", "La", "La", "Si", "Si", "O", "O", "O", "O", "O", "O", "O", "O", "Si", "Si", "La", "La", "O", "O", "O", "O", "La", "La", "O", "O", "O", "O", "La", "La", "O", "O", "O", "O", "La", "La", "Si", "Si", "O", "O", "O", "O", "O", "O", "O", "O", "Si", "Si", "Rh", "Rh", "Rh", "Rh", "Rh", "Rh", "Rh", "Rh", "Rh", "Rh", "Rh", "Rh", "Rh", "Rh", "Rh", "Rh", "Rh", "Rh", "Rh", "Rh", "Rh", "Rh", "Rh", "Rh", "Rh", "Rh", "Rh", "Rh", "Rh", "Rh", "Rh", "Rh", "Rh", "Rh", "Rh", "Rh", "Rh", "Rh", "Rh", "Rh", "Rh", "Rh", "Rh", "Rh", "Rh", "Rh", "Rh", "Rh", "Rh", "Rh", "Rh", "Rh", "Rh", "Rh", "Rh", "Rh", "Rh", "Rh", "Rh", "Rh", "Rh", "Rh", "Rh", "Rh", "Rh", "Rh", "Rh", "Rh"], "positions_angstrom": [[-6.712, -4.659, 19.764], [-3.742, 4.628, 19.748], [-4.753, -3.274, 19.818], [-11.217, -3.241, 19.991], [-6.052, 3.946, 20.09], [-8.852, -5.63, 19.908], [-4.692, -0.913, 19.589], [-11.583, -0.955, 19.588], [-9.941, 0.596, 18.68], [-2.871, 0.598, 18.788], [-3.813, 7.036, 19.907], [-7.021, -0.717, 19.891], [-5.139, 7.689, 18.048], [-8.127, -1.139, 17.961], [-9.434, 3.207, 17.99], [-2.48, 3.256, 18.1], [-7.857, -3.519, 18.022], [-4.962, 5.38, 17.847], [-7.259, 4.464, 18.244], [-10.098, -4.527, 18.335], [-9.631, 1.656, 17.52], [-2.595, 1.686, 17.637], [-3.295, -1.934, 17.587], [-10.335, -2.038, 17.548], [-5.71, -1.032, 17.253], [-12.713, -0.992, 17.284], [-8.311, 1.126, 16.719], [-1.222, 1.2, 16.87], [-10.832, 1.768, 16.395], [-3.77, 1.722, 16.469], [-4.468, -1.783, 16.44], [-11.518, -1.799, 16.432], [-6.951, -4.582, 16.078], [-4.011, 4.181, 16.074], [-6.286, 3.331, 16.137], [-9.209, -5.435, 16.121], [-4.782, -3.332, 16.03], [-11.912, -3.308, 15.96], [-8.99, -7.844, 15.747], [-6.043, 0.951, 15.739], [-4.82, 7.969, 15.135], [-7.746, -0.857, 15.108], [-4.144, -0.868, 15.153], [-11.168, -0.855, 15.167], [-9.554, 0.95, 14.342], [-2.52, 0.948, 14.377], [-8.143, -3.383, 14.255], [-5.197, 5.427, 14.264], [-9.729, 3.369, 14.208], [-2.702, 3.339, 14.2], [-7.501, 4.297, 14.289], [-10.465, -4.499, 14.299], [-5.001, 7.004, 13.851], [-7.95, -1.81, 13.829], [-7.355, 1.805, 13.773], [-10.304, -7.001, 13.782], [-11.921, 1.16, 13.52], [-4.892, 1.162, 13.527], [-2.166, -1.231, 12.949], [-9.198, -1.241, 12.934], [-6.707, -1.838, 12.756], [-3.754, 6.977, 12.78], [-9.089, -7.032, 12.667], [-6.136, 1.774, 12.667], [-6.604, -4.287, 12.341], [-3.652, 4.519, 12.341], [-4.338, -3.4, 12.32], [-11.37, -3.4, 12.32], [-5.952, 3.354, 12.268], [-8.905, -5.452, 12.268], [-4.502, -0.974, 12.122], [-11.533, -0.974, 12.122], [-10.022, 0.889, 11.376], [-2.99, 0.889, 11.376], [-9.37, -7.949, 11.379], [-6.418, 0.857, 11.379], [-5.06, 7.651, 10.564], [-8.013, -1.155, 10.564], [-9.311, 3.325, 10.448], [-2.279, 3.325, 10.448], [-7.836, -3.524, 10.501], [-4.884, 5.282, 10.501], [-7.174, 4.609, 10.467], [-10.127, -4.197, 10.467], [-9.661, 1.766, 10.079], [-2.63, 1.766, 10.079], [-3.204, -1.723, 9.864], [-10.235, -1.723, 9.864], [-5.644, -1.216, 10.015], [-12.676, -1.216, 10.015], [-8.483, 0.983, 9.232], [-1.452, 0.983, 9.232], [-10.855, 1.915, 8.947], [-3.824, 1.915, 8.947], [-4.551, -1.702, 8.93], [-11.583, -1.702, 8.93], [-6.79, -4.425, 8.369], [-3.837, 4.381, 8.369], [-6.275, 3.578, 8.479], [-9.228, -5.228, 8.479], [-4.596, -3.222, 8.367], [-11.627, -3.222, 8.367], [-9.043, -7.524, 8.968], [-6.09, 1.282, 8.968], [-4.46, 6.842, 8.183], [-7.412, -1.964, 8.183], [-4.664, -0.582, 7.728], [-11.696, -0.582, 7.728], [-9.475, 0.858, 6.802], [-2.443, 0.858, 6.802], [-7.882, -3.72, 6.354], [-4.929, 5.086, 6.354], [-9.086, 3.192, 6.811], [-2.054, 3.192, 6.811], [-7.34, 4.484, 6.644], [-10.292, -4.322, 6.644], [-4.742, 6.706, 6.583], [-7.695, -2.1, 6.583], [-6.774, 0.803, 6.786], [-9.726, -8.003, 6.786], [-11.446, 0.568, 5.5], [-4.415, 0.568, 5.5], [-2.007, -1.347, 6.141], [-9.038, -1.347, 6.141], [-6.294, -1.573, 5.8], [-13.325, -1.573, 5.8], [-12.601, -0.184, 6.276], [-5.57, -0.184, 6.276], [-6.993, 1.975, 22.092], [-9.096, 5.119, 21.932], [-9.714, 2.488, 22.124], [-10.153, -0.074, 22.122], [-11.492, 8.186, 21.889], [-11.985, 5.627, 22.133], [-12.516, 2.998, 21.933], [-12.862, 0.453, 22.149], [-13.439, -2.072, 21.999], [-14.712, 6.096, 21.968], [-15.158, 3.496, 22.128], [-15.632, 0.931, 22.109], [-16.09, -1.623, 22.117], [-6.45, 4.569, 21.966], [-17.846, 4.021, 22.274], [-18.301, 1.468, 22.177], [-8.768, 7.695, 22.262], [-5.45, 3.016, 23.956], [-7.599, 6.09, 23.938], [-8.129, 3.548, 23.892], [-8.51, 0.922, 23.922], [-9.967, 9.241, 23.93], [-10.416, 6.638, 23.932], [-10.833, 4.064, 23.865], [-11.306, 1.491, 23.923], [-11.751, -1.126, 23.894], [-13.145, 7.166, 23.887], [-13.54, 4.567, 23.923], [-14.027, 1.995, 23.943], [-14.461, -0.6, 23.941], [-14.937, -3.185, 23.94], [-16.253, 5.117, 23.93], [-16.684, 2.486, 23.986], [-17.158, -0.098, 23.98], [-6.979, 1.985, 25.81], [-9.246, 5.093, 25.81], [-9.701, 2.503, 25.81], [-10.156, -0.087, 25.81], [-11.513, 8.201, 25.81], [-11.968, 5.611, 25.81], [-12.422, 3.021, 25.81], [-12.877, 0.431, 25.81], [-13.332, -2.159, 25.81], [-14.689, 6.129, 25.81], [-15.144, 3.539, 25.81], [-15.599, 0.949, 25.81], [-16.054, -1.641, 25.81], [-6.524, 4.575, 25.81], [-17.866, 4.057, 25.81], [-18.32, 1.467, 25.81], [-8.791, 7.683, 25.81], [-5.391, 3.021, 27.704], [-7.658, 6.129, 27.704], [-8.113, 3.539, 27.704], [-8.568, 0.949, 27.704], [-9.925, 9.237, 27.704], [-10.379, 6.647, 27.704], [-10.834, 4.057, 27.704], [-11.289, 1.467, 27.704], [-11.744, -1.123, 27.704], [-13.101, 7.165, 27.704], [-13.556, 4.575, 27.704], [-14.011, 1.985, 27.704], [-14.465, -0.605, 27.704], [-14.92, -3.195, 27.704], [-16.277, 5.093, 27.704], [-16.732, 2.503, 27.704], [-17.187, -0.087, 27.704]]}, "notes_on_the_results": {"warnings": ["The ceramic's top, from which the height is taken, is at its highest O, and 0.32 Å above the bare face's. Of the atoms in its outer 1 Å, 5 of 8 O have risen by 0.15 to 0.33 Å and 2 of 4 La have risen by 0.14 Å. The rest have kept their heights within 0.1 Å."]}, "run_times": ["search of a film's placings with PET-MAD (196 atoms): 408 s on 16 vCPUs (AMD EPYC).", "r²SCAN+rVV10 relaxation of a slab, 5 runs (68 to 196 atoms): 42 to 1,387 s each on 16 vCPUs (AMD EPYC, Intel Xeon).", "r²SCAN+rVV10 levels of a slab (196 atoms): 544 s on 16 vCPUs (AMD EPYC)."]}